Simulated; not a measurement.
{"formula": "Sc6Au2CO", "space_group": "Fm-3m", "property": "orbital make-up of the electronic states", "method": {"name": "r²SCAN, with Löwdin's projections of the states", "program": "our DFT code", "known_error": "In our tests on 61 crystals, our DFT code and VASP agreed within 0.05 eV on a centre and 1 point on a share nine times in ten, but another choice of orbitals often changes a share by 10 to 60% of itself, and typically moves a centre by 0.1 eV, or by 0.3 for an early metal's d and 0.7 for a metal's p."}, "notes": ["Our DFT code projects the states on free atoms' orbitals, made orthogonal by Löwdin's method, and our own script averages over energy, so counts and shares are approximate.", "A shell's centre is the mean energy of the middle 80% of its filled states, over all its element's atoms, and its marks are the means around their 10% and 90% points. Its count includes its share of the bonds, so a formally empty shell has one too.", "What a shell has below the lowest energy that is counted, as in the 2s bands of N, O and F, is left out, so its count can be short.", "Energies are from the Fermi level, and states are counted down to −12 eV. A shell may have gaps between its marks, so its centre is a mean and needn't be a level. Weight in a distant band can pull a mark far out, and the centre too.", "Densities of states are of both spins, and are converged to about 5%, except beside narrow peaks and in dips. Those at the Fermi level are averaged over about 0.1 eV, so beside a steep edge they take in its tail.", "The rest of the states lies in shells that aren't named, such as most elements' outer s, or in no orbital, as between the atoms. Most metals' empty p shells aren't projected on, so their neighbours' counts and shares take in part of that weight.", "The d shell of Sc is wide enough to take in part of the neighbours' states, so its weight in the filled states and at the Fermi level can be too high.", "These states are calculated without spin–orbit coupling, which would split Au 5d."], "caution": "The crystal's structure or ground state is in some doubt; see the notes after the results.", "structure": {"cell": {"a": 8.828}, "sites": [["Sc", "24e", 0.2481, 0, 0], ["Au", "8c", 0.25, 0.25, 0.25], ["C", "4a", 0, 0, 0], ["O", "4b", 0.5, 0.5, 0.5]], "relaxed_in": "r²SCAN", "starting_structure": "a calculated one from the Alexandria database"}, "values": {"filled_shells": {"Sc 3d": {"electrons_per_atom": 1.8, "centre_eV": -2.01, "lower_mark_eV": -6.1, "upper_mark_eV": -0.2}, "Au 5d": {"electrons_per_atom": 9.5, "centre_eV": -4.61, "lower_mark_eV": -4.9, "upper_mark_eV": -4.2}, "C 2p": {"electrons_per_atom": 3.5, "centre_eV": -2.85, "lower_mark_eV": -3.9, "upper_mark_eV": -2.3}, "O 2p": {"electrons_per_atom": 5.0, "centre_eV": -6.71, "lower_mark_eV": -6.9, "upper_mark_eV": -5.2}}, "states_at_the_fermi_level_per_eV_per_atom": 1.14, "mean_states_per_eV_per_atom_in_ranges_from_the_fermi_level": {"−1.5 to 0 eV": 0.61, "−0.3 to 0 eV": 0.7, "0 to 0.3 eV": 0.72, "0 to 1.5 eV": 0.64}, "shares_at_the_fermi_level_percent": {"Sc 3d": 79, "Au 5d": 2, "the rest": 18}, "states_at_the_fermi_level_per_eV_per_atom_of_its_element": {"Sc 3d": 1.51, "Au 5d": 0.12, "C 2p": 0.035, "O 2p": 0.016}}, "ground_state": {"method": "r²SCAN", "program": "our DFT code", "energy_above_hull_meV_per_atom": 40, "magnetic_order": "ferromagnetic", "kind_of_order_is_decided_in_this_method": false}, "notes_on_the_results": {"notes": ["Within 1.5 eV of the Fermi level the density of states, per eV and atom and averaged over about 0.1 eV, is highest (1.28) at +1.40 eV. Within 1.5 eV of the Fermi level it is lowest (0.27) at the lower end of that range.", "The remaining notes are on the crystal's structure and ground state.", "The magnetic order is undecided, since a rougher run with opposed spins, which are slight within the atomic spheres, ended near or below parallel spins and wasn't followed up. DFT often gives a metal weak moments that the real one lacks, so this one's may not be real."]}, "run_times": {"this_property": ["Our DFT code, r²SCAN single point with density of states, 2 runs (10 atoms, 13×13×13 k-mesh for the density of states, spin-polarised): 17 s (7×7×7 k-mesh) and 26 s (11×11×11 k-mesh) on 16 vCPUs (AMD EPYC)."]}}